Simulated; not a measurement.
{"formula": "CoTiTe4", "space_group": "P2/m", "property": "relaxed structure and formation energy", "method": {"name": "r²SCAN+rVV10", "program": "dft", "known_error": "On layered crystals in our tests, it missed measured formation enthalpies by 0.08 eV per atom and volumes by 1.9% on average. Its competing phases and elements may have used any of our builds. Put on one zero, their energies agreed within 0.13 meV per atom in nine of ten, but about one magnetic run in fifty ended in another state."}, "notes": ["A learned potential took the relaxation's first steps, and DFT finished it. No distortion of lower symmetry was looked for, except any that an order of spins or orbitals brings, so the crystal may be unstable against one.", "The values with spin–orbit coupling rest on a further run, with no atom moved. All the others leave it out.", "The hull is built from a list of measured and predicted phases of these elements, in the same method. Most of those were relaxed by a learned potential and then loosely by DFT, which in a few left the potential's cell as it was.", "In our tests the cohesive energies of 22 transition metals missed by 0.4 eV per atom on average, and a compound carries its elements' errors in proportion.", "The states at the Fermi level are averaged over about 0.1 eV.", "A label such as Te1 counts that element's sites, in the structure's order.", "Our list of phases has no other structure of this formula, so none was compared."], "values": {"formation_energy_eV_per_atom": -0.417, "energy_above_hull_meV_per_atom": 95, "cohesive_energy_eV_per_atom": 3.74, "band_gap_eV": 0.0, "states_at_fermi_level_per_eV_per_atom": 0.42, "unenhanced_sommerfeld_coefficient_mJ_per_K2_per_mol_of_atoms": 1.0, "density_g_per_cm3": 6.73, "volume_Å3_per_atom": 25.4, "magnetic_order": "none", "formation_energy_with_spin_orbit_eV_per_atom": -0.418, "band_gap_with_spin_orbit_eV": 0.0, "states_at_fermi_level_with_spin_orbit_per_eV_per_atom": 0.41, "dimensions_of_bonding": 2, "is_polar": false, "nearest_neighbours_Å": {"Co–Te": 2.57, "Ti–Te": 2.72}, "neighbours": {"Co": "6 Te (4 at 2.57 and 2 at 2.63 Å) [CoTe₆ octahedron, angles 85 to 95°]", "Ti": "6 Te (2 at 2.72 and 4 at 2.75 Å) [TiTe₆ octahedron, angles 86 to 94°]", "Te1": "1 Co at 2.63 Å and 2 Ti at 2.75 Å", "Te2": "2 Co at 2.57 Å and 1 Ti at 2.72 Å"}, "shortest_distances_of_other_pairs_Å": {"Co–Ti": 3.7, "Co–Co": 3.75, "Ti–Ti": 3.75}, "lowest_mixture_of_other_formulas": [{"formula": "CoTe2", "space_group": "Pnnm", "share_of_atoms": 0.5, "formation_energy_eV_per_atom": -0.192, "structure_is_from": "the Materials Project"}, {"formula": "TiTe2", "space_group": "P-3m1", "share_of_atoms": 0.5, "formation_energy_eV_per_atom": -0.83, "structure_is_from": "the Materials Project"}], "energy_above_that_mixture_meV_per_atom": 95}, "structure": {"cell": {"a": 6.378, "b": 3.749, "c": 6.374, "beta": 90.93}, "sites": [["Co", "1a", 0, 0, 0], ["Ti", "1e", 0.5, 0.5, 0], ["Te", "2m", 0.3163, 0, 0.7407], ["Te", "2n", 0.1489, 0.5, 0.2357]], "relaxed_in": "r²SCAN+rVV10", "before_relaxation": {"source": "a calculated one from the Alexandria database", "space_group": "P2/m", "cell": {"a": 6.282, "b": 3.743, "c": 6.703, "beta": 90.88}, "sites": [["Co", "1a", 0, 0, 0], ["Ti", "1e", 0.5, 0.5, 0], ["Te", "2m", 0.3181, 0, 0.7461], ["Te", "2n", 0.1462, 0.5, 0.2316]]}}, "notes_on_the_results": {"notes": ["Through its 6 Te, Co shares edges with 2 Co and 4 Ti. Through its 6 Te, Ti shares edges with 4 Co and 2 Ti.", "The strongest bonds, judged by their lengths, form layers, and the shortest contact between those is Te–Te at 3.86 Å.", "The formation energy is relative to ferromagnetic fcc Co (lower in r²SCAN+rVV10 than its usual form), ω-Ti (lower in r²SCAN+rVV10 than its usual form) and trigonal Te.", "No lower state came from starting with parallel or opposed spins."]}, "run_times": {"relaxation_and_ground_state": ["The learned potential PET-OMat, first guess at the structure, which DFT may not use (6 atoms): 10 s on 4 vCPUs (Intel Xeon).", "r²SCAN+rVV10 single point, 4 runs (6 atoms): from 6 s (224 k-points, light settings) to 15 s (180 k-points, spin-polarised, light settings) on 4 vCPUs (AMD EPYC), summing to 39 s.", "r²SCAN+rVV10 single point, 12 runs (spin-polarised, light settings): from 8 s (6 atoms, 216 k-points) to 17 s (12 atoms, 112 k-points) on 16 vCPUs (AMD EPYC), summing to 2.5 min.", "r²SCAN+rVV10 relaxation, 3 runs (6 atoms): from 18 s (240 k-points, 12 steps) to 23 s (560 k-points, 6 steps) on 16 vCPUs (AMD EPYC), summing to 60 s.", "r²SCAN+rVV10 single point with band energies (6 atoms, 288 k-points, bands at 420 k-points): 12 s on 16 vCPUs (AMD EPYC).", "r²SCAN+rVV10 single point with density of states (6 atoms, 128 k-points, 1,024-point k-mesh for the density of states): 8 s on 16 vCPUs (AMD EPYC).", "r²SCAN+rVV10+SOC single point with density of states (6 atoms, 128 k-points, 1,024-point k-mesh for the density of states): 24 s on 16 vCPUs (AMD EPYC).", "Together these used 70 vCPU-minutes."]}}